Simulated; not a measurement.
{"formula": "Li3Si9B36C", "space_group": "R3m", "property": "electric field gradients and quadrupole couplings", "method": {"name": "r²SCAN", "program": "dft", "known_error": "In our tests on 74 crystals, 83 quadrupole couplings of various elements lay typically 10% from the measured ones, and within 25% four times in five, though small ones can be far off."}, "notes": ["The gradients are for atoms at rest. Vzz is the tensor's principal value of largest size. A coupling is the size of eQVzz/h, for the isotope's tabulated quadrupole moment Q (Stone, IAEA, INDC(NDS)-0833, 2021). A site's number counts its element's sites in the structure's order."], "caution": "Some of these results are doubtful; see the notes after them.", "values": {"sites": {"Li": {"Vzz_1e21_V_per_m2": -0.07, "asymmetry": 0.84, "isotope": "7Li", "quadrupole_coupling_size_MHz": 0.067, "highest_NQR_line_MHz": 0.037}, "Si1": {"Vzz_1e21_V_per_m2": null}, "Si2": {"Vzz_1e21_V_per_m2": 0.36, "asymmetry": 0.0}, "Si3": {"Vzz_1e21_V_per_m2": -3.02, "asymmetry": 0.0}, "Si4": {"Vzz_1e21_V_per_m2": 3.9, "asymmetry": 0.44}, "Si5": {"Vzz_1e21_V_per_m2": 4.05, "asymmetry": 0.2}, "B1": {"Vzz_1e21_V_per_m2": -0.78, "asymmetry": 0.22, "Vzz_axis": "at 42° to its shortest bond (to B)", "isotope": "11B", "quadrupole_coupling_size_MHz": 0.765, "highest_NQR_line_MHz": 0.385}, "B2": {"Vzz_1e21_V_per_m2": -0.67, "asymmetry": 0.07, "Vzz_axis": "along c", "isotope": "11B", "quadrupole_coupling_size_MHz": 0.655, "highest_NQR_line_MHz": 0.328}, "B3": {"Vzz_1e21_V_per_m2": 0.67, "asymmetry": 0.72, "Vzz_axis": "at right angles to c", "isotope": "11B", "quadrupole_coupling_size_MHz": 0.66, "highest_NQR_line_MHz": 0.357}, "B4": {"Vzz_1e21_V_per_m2": -0.83, "asymmetry": 0.51, "Vzz_axis": "towards a neighbouring C", "isotope": "11B", "quadrupole_coupling_size_MHz": 0.816, "highest_NQR_line_MHz": 0.425}, "B5": {"Vzz_1e21_V_per_m2": -1.37, "asymmetry": 0.22, "Vzz_axis": "at right angles to c (towards a neighbouring B)", "isotope": "11B", "quadrupole_coupling_size_MHz": 1.34, "highest_NQR_line_MHz": 0.676}, "B6": {"Vzz_1e21_V_per_m2": 0.5, "asymmetry": 0.97, "Vzz_axis": "at 81° to its shortest bond (to B)", "isotope": "11B", "quadrupole_coupling_size_MHz": 0.496, "highest_NQR_line_MHz": 0.284}, "B7": {"Vzz_1e21_V_per_m2": -0.47, "asymmetry": 0.73, "Vzz_axis": "at 50° to its shortest bond (to B)", "isotope": "11B", "quadrupole_coupling_size_MHz": 0.459, "highest_NQR_line_MHz": 0.249}, "B8": {"Vzz_1e21_V_per_m2": -1.33, "asymmetry": 0.28, "Vzz_axis": "at right angles to c (towards a neighbouring B)", "isotope": "11B", "quadrupole_coupling_size_MHz": 1.31, "highest_NQR_line_MHz": 0.663}, "C": {"Vzz_1e21_V_per_m2": -1.18, "asymmetry": 0.0}}}, "structure": {"cell": {"a": 10.062, "c": 16.439}, "sites": [["Li", "9b", 0.16, 0.84, 0], ["Si", "3a", 0, 0, 0.1115], ["Si", "3a", 0, 0, 0.2529], ["Si", "3a", 0, 0, 0.6369], ["Si", "9b", 0.132, 0.868, 0.2878], ["Si", "9b", 0.2019, 0.7981, 0.7399], ["B", "9b", 0.098, 0.902, 0.5765], ["B", "9b", 0.147, 0.853, 0.4106], ["B", "9b", 0.1906, 0.8094, 0.6161], ["B", "9b", 0.2461, 0.7539, 0.4504], ["B", "18c", 0.0038, 0.1767, 0.8793], ["B", "18c", 0.0078, 0.3041, 0.5638], ["B", "18c", 0.0425, 0.3693, 0.4621], ["B", "18c", 0.1572, 0.4878, 0.1482], ["C", "3a", 0, 0, 0.7469]], "relaxed_in": "r²SCAN", "starting_structure": "a guess, made by putting other elements into another crystal's structure, and relaxing or resizing it with learned potentials"}, "ground_state": {"method": "r²SCAN", "program": "dft", "energy_above_hull_meV_per_atom": 24, "magnetic_order": "none"}, "notes_on_the_results": {"notes": ["In 10²¹ V/m², Vzz comes out as −0.15 (asymmetry 0.00) at Si1. That isn't given as a value, since it changes much with the k-points.", "By Löwdin's projections, B4's p orbital along the axis of Vzz holds 0.79 electrons, and the two across it 0.71 each on average; B5's p orbital along the axis of Vzz holds 0.93 electrons, and the two across it 0.73 each on average; B8's p orbital along the axis of Vzz holds 0.92 electrons, and the two across it 0.71 each on average. These counts move charge from anions to cations, so they compare only between sites with like neighbours, and to about 0.03 electron. In our tests such counts followed large changes of a gradient, but not always those of about 10%.", "At Li, Si2, Si3, Si4, Si5 and C, a coarser mesh of k-points may change the gradient by up to a quarter, or by 0.04 × 10²¹ V/m² where it is small.", "Where the asymmetry is near 1, Vzz's sign and axis say little.", "The remaining notes are on the crystal's structure and ground state.", "The ground state's Fermi level lies about 0.3 eV below a gap of about 2.5 eV, with 3 holes between them for every 49 atoms."]}, "run_times": {"this_property": ["r²SCAN single point with electric field gradients, 2 runs (49 atoms): 19 s (112 k-points) and 28 s (200 k-points) on 16 vCPUs (Intel Xeon).", "r²SCAN single point (49 atoms, 175 k-points): 65 s on 16 vCPUs (Intel Xeon).", "Together these used 30 vCPU-minutes."]}}